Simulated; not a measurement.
{"formula": "BaSr2MgSi2O8", "space_group": "P-3m1", "property": "point defect", "of": {"defect": "Li on Mg's site"}, "method": {"name": "r²SCAN supercell at one k-point, searched from several starting structures in PBEsol, corrected for its size, and set against HSE06's band edges", "program": "VASP 6.6.1, with our DFT code for the band edges and the permittivity, and pydefect 0.10.1 for the correction", "known_error": "Twenty-four acceptors' levels were 0.26 eV from measured ones on average, and mostly too deep; formation energies were 0.5 eV off for Schottky and Frenkel pairs, nearly all in halides, and a like calculation of neutral oxygen vacancies was 0.8 eV off."}, "notes": ["Charges from +1 to −1 were calculated, in a supercell of 84 atoms whose images lie 9.5 Å apart. There, at one mean-value k-point, away from Γ, VASP relaxed nine defect structures with PBEsol, and then, with r²SCAN, the best at each charge that the defect held. A relaxation stops, often at its first step in the second functional, once it is predicted to gain under 4 meV more in the first or 8 meV in the second, and that gain is counted. One that runs out of steps may have up to 50 meV left. The size correction (after Kumagai and Oba) uses a static permittivity of 9.8 to 18.4 by axis.", "The remaining notes are on the crystal's structure and ground state.", "The gap in r²SCAN is typically 20 to 30% too narrow, by our tests."], "caution": "Some of these results are doubtful; see the notes after them.", "structure": {"cell": {"a": 5.495, "c": 7.02}, "sites": [["Ba", "1a", 0, 0, 0], ["Sr", "2d", "1/3", "2/3", 0.3381], ["Mg", "1b", 0, 0, 0.5], ["Si", "2d", "1/3", "2/3", 0.7706], ["O", "2d", "1/3", "2/3", 0.9988], ["O", "6i", 0.1751, 0.8249, 0.6771]], "relaxed_in": "r²SCAN", "starting_structure": "a calculated one from the Materials Project"}, "values": {"host_band_gap_eV": 6.66, "stable_charges": [-1], "further_charges_may_be_stable": true, "transition_levels": [], "formation_energy_with_fermi_level_at_valence_band_top_eV": {"-1": 2.52}, "formation_energy_with_fermi_level_in_mid_gap_eV": -0.81, "growth_for_these_energies": {"favours_the_defect": "most", "chemical_potentials_from_elements_at_0_K_eV": {"Li": -2.86, "Mg": -5.22}, "in_equilibrium_with": ["O₂ gas at 1000 K and 1 bar", "solid BaSrSiO₄ (structure by analogy)", "solid SrSiO₃ from the Materials Project", "solid Li₂SrSiO₄ from the Materials Project"]}}, "ground_state": {"method": "r²SCAN", "program": "our DFT code", "energy_above_hull_meV_per_atom": 0, "magnetic_order": "none"}, "notes_on_the_results": {"notes": ["Aligned by the mean electrostatic potential, HSE06's valence-band top lies 0.80 eV below r²SCAN's, and its conduction-band bottom 0.13 eV above r²SCAN's, whose gap is 5.74 eV with the supercell's settings. Unless it is said below, a deep level stays put while those edges move, so its depth changes by that edge's shift.", "It isn't known whether the defect can turn positive.", "At a charge of −1, it has 6 O at 2.11 to 2.16 Å, where Mg had 6 O at 2.08 Å. At a charge of 0 the defect has the localised hole. It is shared by two O, which close from 2.60 to 2.34 Å and hold 52% and 37% of its orbital.", "The following capture's numbers are only for information, and aren't settled, since the energy of one of its two charges isn't. At a charge of 0 the defect can capture an electron from the conduction-band bottom, which frees 5.69 eV. The atoms then move, by 2.9 amu^½ Å in mass-weighted distance, and give 1.44 eV to phonons, so the emission peaks at 4.25 eV. Of that relaxation, 0.44 eV is the correction for the cell's size, mostly for the ions' polarisation beyond it. The motion and its forces are only those within the cell. By the forces that set off that motion, the phonons' mean energy is 66 meV, and so the Huang–Rhys factor is 22. That makes the band 0.73 eV wide at half its height in the cold, and 0.79 eV at 300 K. The two states' parabolas cross 3.1 eV up, which is the classical barrier to capture without light. Any error in HSE06's gap passes into these energies.", "A hole traps itself beside it by 0.97 eV, and in the perfect crystal by 0.92 eV, so the defect hardly binds it, and the energy and levels at a charge of 0 aren't counted.", "These numbers aren't settled, and are only for information. With the Fermi level at the valence-band top, the formation energy came out at 3.73 eV at a charge of +1 and 1.54 eV at 0. A localised carrier's energy is from an orbital of the distorted cell without it, and moves with its band edge from r²SCAN to HSE06. Counted from the valence-band top, the runs put the level (0/−1) at 0.97 eV.", "O₂ is taken as no richer than at 1000 K and 1 bar, and all else is at 0 K. With the Fermi level less than 4.14 eV below the conduction-band bottom its energy is below zero, so it would form until it had pushed the Fermi level back.", "Only the nearest neighbours are listed, so longer bonds may be left out. HSE06 often makes so wide a gap too narrow, by a few tenths of an eV or, in the widest, by over 2 eV, so levels may lie further from one edge or both than is given, and one just inside the true gap may be missed. The edges' error also passes into the formation energies of charged states, and of those with a shallow or localised carrier."]}, "run_times": {"this_property": ["Our DFT code, r²SCAN single point (14 atoms, 72 k-points): 6 s on 4 vCPUs (AMD EPYC).", "Our DFT code, HSE06 single point (14 atoms, 36 k-points): 16 s on 16 vCPUs (AMD EPYC).", "Our DFT code, r²SCAN single point with band energies (14 atoms, 108 k-points, bands at 4 k-points): 10 s on 4 vCPUs (AMD EPYC).", "Our DFT code, r²SCAN DFPT Γ-point phonons, permittivity and Born charges with their ground state (14 atoms, 72 k-points, further k-points of its own for the field's response): 21 s on 16 vCPUs (AMD EPYC).", "pydefect, finite-size charge corrections, 12 runs: 2 to 4 s each on 4 vCPUs, summing to 27 s.", "Its runs, timed or not, include those on the perfect crystal, and any on an element, but not those behind its hull of competing phases."]}}